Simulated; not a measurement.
{"fragment": "MoO2Cl", "formula": "MoO2Cl", "covered_by": "O*, 9 in the cell, or 8.0 a nm²", "face": "Mo(110)", "about": "Part of a network of reactions for the thermal atomic layer deposition of Mo on itself. The slab was cut from the crystal at rev-vdW-DF2's lattice (a = 3.149 Å), and is 6.7 Å thick, with its lowest 50% of atoms held. In rev-vdW-DF2's tests of this slab with Cl, CO and an adatom, a finer k-mesh than the energies' moved an energy of adsorption by up to 0.03 eV (1.5%), a wider cell (where the site was the same) by 0.02 eV (0.8%), and more held layers by 0.02 eV (0.9%), where the percentages are of those energies' mean size. ", "method": "Plane-wave PAW DFT in our DFT code. rev-vdW-DF2 made the structures and vibrations, from starts that learned potentials proposed, and r²SCAN+rVV10, optB88-vdW and RPBE are single points on those structures. optB88-vdW is close kin to rev-vdW-DF2, so their agreement shows little. RPBE has no dispersion, so it binds large fragments too weakly, to the slab and to each other. A star marks what is adsorbed. Energies are electronic, with no zero-point energy unless they say so. PET-MAD ran with D3 dispersion. The slab is Mo64, with its lowest 32 atoms held, in a cell of 1.12 nm² by 22.5 Å, with a dipole correction. Its k-mesh is 2×2 shifted for structures and 3×3 for energies, which are extrapolated from a Gaussian smearing of 0.2 eV. Each energy had a search for lower electronic states. rev-vdW-DF2's also tested for a magnet, and the other methods have spin only where it found one. In a bond or a structure the slab's atoms are marked (s) and the layer's (l), and z is from the slab's highest atom under the layer alone. Atoms count as bonded within 1.22 times the sum of their covalent radii plus 0.1 Å, and hollows of different stacking aren't told apart. Wavenumbers are with the slab held still, so by the reduced mass the stretch of a bond to one of its atoms is too low, by up to about half where that atom is much the lighter. The layer is held still too, so the stretch of a heavy atom's bond to one of its light atoms can be several times too low. The layer's copies are spectators, and whatever the equation names is added to them. Every structure has that same count, which stay whole on the slab but are arranged anew, and its energy is taken against the layer alone, as its own search arranged it, which needn't be the lowest way. What is added can squeeze the spectators into the rest of a small cell, which can cost more than on a wide face at this coverage. Only a metal atom that is added, bare or in a complex, may bond to spectators, and not if one of its ligands is their like. Any other bond to one counts as another species, and so as another step. Whether such a layer would form, or last at a process's temperature, isn't tested here.", "the_layer_alone_in_rev-vdW-DF2": {"copies_by_their_bonds": {"O to 3 Mo": 9}}, "known_errors": ["Against 9 binding energies of H, O and small molecules on Ru, Rh and Ir, derived from measurements, the mean absolute error was 0.33 eV (29% of the mean size) in rev-vdW-DF2, 0.49 (43%) in r²SCAN+rVV10, 0.33 (29%) in optB88-vdW and 0.29 (25%) in RPBE. In rev-vdW-DF2, all of them were too strong. RPBE's error is mostly that of NH₃ and two alkanes, which it binds too weakly or not at all. In rev-vdW-DF2, 7 differences between them of over 0.2 eV (0.61 on average) were 25% off, and 100% had the right sign. So rev-vdW-DF2 missed our pass mark (0.2 eV and 25%, with differences under 50% off and 85% right in sign). Trends between faces are barely tested. No measured case had a halogen, a precursor or a large ligand, or was on Mo or a compound.", "In all 26 whole reactions that were checked against tabulated enthalpies (of metal halides, carbonyls and RuO₄), all four methods put the way from the gaseous precursor to the film too far uphill, by a mean 1.6 to 1.9 eV a molecule (47% to 57% of the mean size). Their spread doesn't show this error, and how it's shared among the steps is unknown.", "That check is of clean faces. Among spectators only two values were checked, water's binding among O on Ru and CO's barrier to burning among O on Rh (with 0.44 of a layer, against the measured 0.5), and the mean absolute error was 0.18 eV (20% of the mean size) in rev-vdW-DF2, 0.33 (37%) in r²SCAN+rVV10, 0.18 (21%) in optB88-vdW and 0.27 (30%) in RPBE. These are too few for a pass.", "A lower arrangement may exist. A fragment that is no step's reactant has seldom had such a start.", "Of 161 random states and tops on covered faces, a search twice as long from another seed found one lower by over 0.1 eV for 29 (18%), by 1.12 eV at most, and only a higher one for 25. It found one for 1 of the 2 that had none.", "In 14 random cases with no spin in the narrower cells, VASP's r²SCAN+rVV10 gave the saddles' heights over their two ends within 0.008 eV of this program's on average (1.0% of their mean size), and 0.04 eV at worst."], "search": "The learned potential PET-MAD relaxed 72 starts, and then 32 changes to the lowest. Some were set aside, as it bonded to a spectator (23 starts). Another learned potential relaxed the lowest again. DFT relaxed 5 of the proposed structures.", "reaction": "MoO2Cl(g) → MoO2Cl*", "its_energy_eV": {"covered": {"rev-vdW-DF2": -4.23, "r²SCAN+rVV10": -4.53, "optB88-vdW": -4.14, "RPBE": -2.55, "range": "1.98 eV, 51% of their mean size (0.39 eV without RPBE)", "signs": "agree"}, "clean": {"rev-vdW-DF2": -5.51, "r²SCAN+rVV10": -5.95, "optB88-vdW": -5.48, "RPBE": -3.77}}, "rise_from_the_clean_face_eV": {"rev-vdW-DF2": 1.28, "r²SCAN+rVV10": 1.42, "optB88-vdW": 1.34, "RPBE": 1.22, "range": "0.20 eV, 15% of their mean size (0.14 eV without RPBE)", "signs": "agree"}, "in_rev-vdW-DF2": {"bonded": "Mo to 4 Mo; Cl to 1 Mo; O to 2 Mo; O to 1 Mo", "bonded_on_the_clean_face": "Mo to 4 Mo; Cl to 1 Mo; O to 3 Mo (×2)", "bonds_to_the_slab_Å": {"Mo1–Mo(s)": [2.6, 2.74, 2.77, 3.25], "Cl2–Mo(s)": [2.58], "O3–Mo(s)": [2.15, 2.16], "O4–Mo(s)": [2.05]}, "own_bonds_Å": {"Mo1–Cl2": 2.36, "Mo1–O3": 1.9, "Mo1–O4": 1.8}, "bader_charge_e": -1.17, "bader_charges_e": {"Mo1": 1.31, "Cl2": -0.53, "O3": -1.04, "O4": -0.91}, "work_function_eV": {"the_layer_alone": 5.43, "with_it": 5.31}, "wavenumbers_cm-1": "78 84 103 160 192 208 300 339 370 400 600 741", "to_the_nearest_spectators_Å": ["O4–O(l) 3.39", "Cl2–O(l) 3.42", "Mo1–O(l) 3.45"], "structure_Å": "Mo1 0.00 0.00 1.91; Cl2 -1.62 1.63 2.40; O3 1.87 0.02 1.58; O4 -0.68 -1.67 1.88; Mo(s) -0.63 -1.44 -0.16; Mo(s) -1.45 1.18 -0.13; Mo(s) 2.23 -1.35 -0.04; Mo(s) 1.35 1.17 -0.17; O(l) -3.62 -3.12 1.00; O(l) -0.82 4.65 1.00; O(l) 1.74 2.86 1.04"}, "doubts": ["Some of these results are doubtful; see the notes after them."], "notes_on_the_results": {"doubts": ["In rev-vdW-DF2 1 of 5 starts of MoO2Cl* on the clean face didn't stay as they were. The lowest of those became MoO2* + Cl*, 0.40 eV below the given state, which may be short-lived."]}, "run_times": ["a search for a fragment's layers with the learned potential PET-MAD (89 atoms): 1,288 s on 16 vCPUs (AMD EPYC).", "anneals by molecular dynamics, and relaxations with a learned potential, and not DFT (73 atoms): 126 s on one shared H100.", "relaxations with a learned potential, and not DFT, 2 runs (73 to 77 atoms): 1 s each on one shared H100.", "rev-vdW-DF2 relaxation of a slab in our DFT code, 10 runs (73 to 77 atoms): 36 to 450 s each on 16 vCPUs (AMD EPYC, Intel Xeon).", "rev-vdW-DF2 single point on a slab in our DFT code, with a search for lower electronic states, 3 runs (73 to 77 atoms): 18 to 361 s each on 16 vCPUs (AMD EPYC).", "a search for a fragment's poses with the learned potential PET-MAD (68 atoms): 142 s on 16 vCPUs (AMD EPYC).", "a search for a fragment's poses among spectators with the learned potential PET-MAD (77 atoms): 140 s on 16 vCPUs (AMD EPYC).", "r²SCAN+rVV10 single point on a slab in our DFT code, with a search for lower electronic states, 2 runs (73 to 77 atoms): 95 to 170 s each on 16 vCPUs (AMD EPYC).", "optB88-vdW single point on a slab in our DFT code, with a search for lower electronic states, 2 runs (73 to 77 atoms): 36 to 90 s each on 16 vCPUs (AMD EPYC, Intel Xeon).", "RPBE single point on a slab in our DFT code, with a search for lower electronic states, 2 runs (73 to 77 atoms): 32 to 68 s each on 16 vCPUs (AMD EPYC).", "rev-vdW-DF2 force constants of an adsorbate by finite differences in our DFT code (77 atoms): 649 s on 16 vCPUs (Intel Xeon)."]}